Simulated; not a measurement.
{"formula": "HgCd3Te4", "space_group": "P-43m", "property": "vacancy", "of": {"defect": "Cd vacancy", "charge": 0}, "method": {"name": "r²SCAN+rVV10 supercell, relaxed in a fixed cell", "program": "dft", "known_error": "In 25 pure metals the vacancy's energy was 0.3 eV from the measured one on average and up to 1.1 eV off, and five vacancies other than O's in compounds with a gap were 0.2 to 1.1 eV too low; no alloy or metallic compound was checked, and of magnetic compounds only two oxides, whose O vacancies were 0.3 and 0.9 eV too high."}, "notes": ["It is in a supercell of 64 atoms that repeats every 13.0 Å.", "In the compound the chemical potential of Cd is at most its element's, and wherever it is lower, the vacancy costs less by as much.", "A hybrid might put the form with bonded anions lowest, since a functional without exact exchange favours holes that are spread out. HSE with 34.5% exact exchange and spin–orbit coupling puts the Te–Te pair of CdTe's Cd vacancy 0.52 eV under the tetrahedral form (Kavanagh et al., arXiv:2103.00984).", "This functional tends to spread holes that may really be localised, with a distortion and a deep level, and no starting structure was made to localise a single one.", "Only the neutral defect was calculated, though in a crystal with a gap a charged one may cost less.", "The values leave out spin–orbit coupling.", "The remaining notes are on the crystal's structure and ground state.", "The ground state's two gaps alone don't show whether spin–orbit coupling has inverted the bands.", "Without spin–orbit coupling, a narrow gap in r²SCAN+rVV10 of a compound of Sb, Te, Hg or Tl can be too wide as well as too narrow.", "With spin–orbit coupling a gap in r²SCAN+rVV10 is usually too narrow, unless the bands are inverted, so it needn't be nearer the real one than the gap without."], "caution": "Some of these results are doubtful; see the notes after them.", "values": {"formation_energy_with_its_atom_put_in_its_element_eV": 2.45, "the_same_with_no_atom_moved_eV": 2.98, "element_as": "hcp Cd (space group P6_3/mmc)", "change_of_net_moment_muB": 0.0}, "structure": {"cell": {"a": 6.519}, "sites": [["Hg", "1a", 0, 0, 0], ["Cd", "3c", 0, 0.5, 0.5], ["Te", "4e", 0.2506, 0.2506, 0.2506]], "relaxed_in": "r²SCAN+rVV10", "starting_structure": "an ordered model of a disordered alloy, made by putting other elements into a structure from the Materials Project or the Crystallography Open Database and relaxing it with the learned potential PET-OMat"}, "ground_state": {"method": "r²SCAN+rVV10", "program": "dft", "energy_above_hull_meV_per_atom": 4, "magnetic_order": "none"}, "notes_on_the_results": {"notes": ["Relaxing moves the nearest atoms: 4 Te by 0.32 Å inwards.", "The crystal's gap in r²SCAN+rVV10 is 0.71 eV, and the vacancy leaves 2.0 holes in the valence band or near it. Electrons or holes crowd the band of so small a cell, and an estimate of that, 0.14 eV, has been taken off the energy. Even so, the vacancy's energy can lie 0.5 eV from a lone one's.", "A learned potential (PET-OMat) gave DFT its first guess, and found no other low minimum by pushing the atoms around this vacancy. From the undistorted crystal, DFT reached the same energy. Two further starting structures for DFT had a new bond between two of the vacancy's anions. Those gave no clearly lower form. Also relaxed: the same site from a starting structure with bonded anions, 0.05 eV higher, but 0.09 eV lower without our estimates for crowded bands (its largest move is Te's 0.89 Å and its shortest new contact is Te–Te at 2.81 Å); the same site from a starting structure with bonded anions, 0.40 eV higher (its largest move is Te's 0.90 Å and its shortest new contact is Te–Te at 2.82 Å)."]}, "run_times": {"this_property": ["The learned potential PET-OMat, relaxations of a supercell with a vacancy (63 atoms, 1 defect position): 33 s on 16 vCPUs (AMD EPYC).", "r²SCAN+rVV10 relaxation in a fixed cell, 5 runs (4 k-points): from 35 s (64 atoms, 5 steps) to 95 s (63 atoms, 7 steps) on 16 vCPUs (AMD EPYC), summing to 4.8 min.", "r²SCAN+rVV10 single point, 11 runs (63 atoms): from 25 s (4 k-points) to 2.4 min (3×3×3 k-mesh) on 16 vCPUs (AMD EPYC), summing to 14 min.", "r²SCAN+rVV10 single point, 2 runs (8 atoms): 6 s (32 k-points) and 11 s (6×6×6 k-mesh) on 4 vCPUs (AMD EPYC).", "Together these used 5.1 vCPU-hours.", "Its runs, timed or not, include those on the perfect crystal, but not any shared ones behind its element's energy."]}}